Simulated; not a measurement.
{"material": "W(110) on YVO₄(100) (zircon structure)", "family": "metal films on oxides and halides", "design": {"metal": "W(110)", "substrate": "YVO4(100)"}, "interface": "W(110) on YVO₄(100) (zircon structure)", "metal_structure": "bcc", "model": "A clean film on a clean face, at 0 K. It is strained to a common cell with at least six of its atoms to a layer, and never to a smaller one or a multiple of that, even where the two lattices match, so it usually meets the face at many different sites. The work of adhesion is the work to part them, or twice the metal's surface energy if that is less. The contact angle follows from it by the Young–Dupré equation.", "method": "r²SCAN+rVV10 with PAW at 450 eV, in the DFT code. The learned potential PET-MAD searched for the face's reconstruction and the film's placing, and DFT relaxed the lowest that it found, with the ceramic's lower half held and the film's outer layers rigid. There is no dipole correction. Each material's crystal and surface energy, and an insulator's band edges, were calculated once beforehand, and aren't among this design's timed runs.", "check_against_measurements": {"summary": "The work of adhesion was compared with published wetting, mostly read at second hand (Harding 1970, Ogino 1973, Li 1992, Gladkikh 2015, and others). Nearly all is of liquid drops, whose works were divided by 0.78, the median ratio of the liquids' measured tensions to the calculated surface energies. On 46 pairs, changes were 0.73 J/m² off, against 0.84 for predicting none, but changes of substrate alone were no better than predicting none, and Fe, Co and Ni on silica came out about 1 J/m² too low. So the least change is supported only for a change of metal. A single contact angle, fitted to all pairs, does better, at 0.60. Pairs that reacted in the laboratory were left out, though some are allowed here, such as Ti on MgO. The angle was not scored, and the height and the barrier are unchecked. Three pairs that were found later, on Y₂O₃ and BaTiO₃, were missed by 0.4 to 0.6 J/m², and leave those figures nearly as they are. Only 16 of the listed crystals were compared, so the rest are unchecked, as are films of Sb, Bi and compounds.", "properties": {"work of adhesion": {"bar": "missed, with an error in a change of 0.73 J/m² where at most 0.45 was allowed, and 73% of signs right where 80% were needed", "least_change_taken_as_resolved": "0.8 J/m²"}}, "failed": {"a work of adhesion's change between two substrates": "an error in a change of 0.68 J/m², against a bar of 0.45 and 0.60 for predicting no change"}}, "known_limit": "The work to part is the strained film's, while the metal's surface energy is the unstrained one. The contact angle, the cap on the work of adhesion and any interface energy therefore mix the two, and may be biased where the strain changes the film's area by over 5%, as it does in this cell. The size of that bias wasn't calculated.", "warnings": ["A barrier below about 1 eV may be no barrier at all, since r²SCAN's Fermi level stops near its own conduction edge, which lies up to 0.8 eV below HSE06's.", "There is no Hubbard U, and no spin unless the metal is a magnet, so electrons that pass to the oxide's cations are poorly described."], "caution": "Some of these results are doubtful; see the notes after them.", "work_of_adhesion_J_per_m2": 1.48, "work_to_part_J_per_m2": 1.48, "work_to_part_before_sides_relax_J_per_m2": 3.41, "work_to_part_by_PET_MAD_J_per_m2": 0.88, "given_back_as_sides_relax_J_per_m2": {"film": 0.18, "ceramic": 1.75}, "contact_angle_degrees": 128, "metal_surface_energy_J_per_m2": 3.91, "ceramic_surface_energy_mean_of_both_faces_J_per_m2": 0.79, "first_layer_above_highest_ceramic_atom_angstrom": 1.26, "first_layer_to_nearest_ceramic_atom": {"W–O": {"least_angstrom": 1.97, "mean_angstrom": 2.26, "film_atoms": 12, "film_atoms_near_the_least": 11, "near_means_within_angstrom": 0.35}, "W–Y": {"least_angstrom": 3.16, "mean_angstrom": 3.66, "film_atoms": 12, "film_atoms_near_the_least": 5, "near_means_within_angstrom": 0.35}, "W–V": {"least_angstrom": 2.66, "mean_angstrom": 3.39, "film_atoms": 12, "film_atoms_near_the_least": 3, "near_means_within_angstrom": 0.35}}, "in_the_top_angstrom_of_a_cell_of_the_bare_face": "2 O", "area_angstrom2": 89.1, "film_principal_strains": [0.0595, -0.008], "angle_as_laid_between_film_shortest_in_plane_bond_and_face_shortest_repeat_degrees": 56.5, "k_mesh": [4, 2, 1], "electron_barrier_with_HSE06_edges_eV": 0.34, "ceramic_HSE06_gap_on_its_mesh_eV": 4.5, "barrier_range_over_the_middle_atoms_eV": 0.47, "barrier_definition": "The bulk's HSE06 conduction edge, lined up on the electrostatic potential at the slab's middle atoms, less the slab's r²SCAN+rVV10 Fermi level. The range is the span of those atoms' line-ups. That span is between single sites of a thin, relaxed slab, and isn't the mean's error. In 173 test designs the innermost atoms alone moved the mean by at most about 0.25 eV.", "bulk_HSE06_and_r2SCAN_edges_seconds_on_16_CPUs": 278, "crystals": ["YVO₄ is indexed in I41/amd, with a = 7.105 Å, c = 6.272 Å, as DFT relaxed it. It started from the Crystallography Open Database's entry 9009764, which PET-MAD relaxed first."], "structure_relaxed_by_PET_MAD": {"cell_angstrom": [[6.272, 0.0, 0.0], [0.0, 14.209, 0.0], [0.0, 0.0, 28.999]], "elements": ["O", "O", "O", "O", "Y", "Y", "Y", "Y", "V", "V", "O", "O", "V", "V", "O", "O", "O", "O", "O", "O", "O", "O", "O", "O", "O", "O", "O", "O", "Y", "Y", "Y", "Y", "V", "V", "V", "V", "O", "O", "O", "O", "O", "O", "O", "O", "O", "O", "O", "O", "O", "O", "O", "O", "Y", "Y", "Y", "Y", "V", "V", "V", "V", "O", "O", "O", "O", "O", "O", "O", "O", "O", "O", "O", "O", "W", "W", "W", "W", "W", "W", "W", "W", "W", "W", "W", "W", "W", "W", "W", "W", "W", "W", "W", "W", "W", "W", "W", "W", "W", "W", "W", "W", "W", "W", "W", "W", "W", "W", "W", "W", "W", "W", "W", "W", "W", "W", "W", "W", "W", "W", "W", "W"], "positions_angstrom": [[4.305, 0.005, 5.5], [4.305, 7.109, 5.5], [3.535, 3.553, 5.5], [3.535, 10.658, 5.5], [1.607, 3.552, 6.821], [1.607, 10.657, 6.821], [6.233, 0.001, 6.82], [6.233, 7.105, 6.82], [3.151, 0.001, 6.69], [3.151, 7.105, 6.69], [2.008, 5.805, 6.63], [2.008, 12.909, 6.63], [4.69, 3.554, 6.689], [4.69, 10.659, 6.689], [2.007, 1.301, 6.636], [2.007, 8.405, 6.636], [5.834, 2.254, 6.631], [5.834, 9.358, 6.631], [5.833, 4.854, 6.63], [5.833, 11.959, 6.63], [4.208, 14.206, 8.069], [4.208, 7.101, 8.069], [3.634, 3.553, 8.068], [3.634, 10.658, 8.068], [0.472, 14.209, 9.008], [0.472, 7.104, 9.008], [1.096, 3.552, 9.008], [1.096, 10.657, 9.008], [4.704, 0.0, 10.316], [4.704, 7.105, 10.316], [3.136, 3.552, 10.316], [3.136, 10.657, 10.316], [0.0, 3.552, 10.316], [0.0, 10.657, 10.316], [1.568, 0.0, 10.316], [1.568, 7.105, 10.316], [5.182, 4.863, 10.316], [5.182, 11.968, 10.316], [2.658, 5.794, 10.316], [2.658, 12.898, 10.316], [5.182, 2.241, 10.316], [5.182, 9.346, 10.316], [2.658, 1.311, 10.316], [2.658, 8.416, 10.316], [1.132, 3.58, 11.613], [1.143, 10.628, 11.601], [0.43, 0.009, 11.596], [0.475, 7.098, 11.645], [3.642, 3.731, 12.867], [3.598, 10.539, 12.993], [4.281, 14.147, 12.798], [4.252, 7.132, 12.48], [1.525, 3.57, 13.781], [1.48, 10.647, 13.766], [6.287, 14.219, 13.756], [6.18, 7.114, 13.876], [3.04, 14.205, 14.025], [3.006, 7.13, 13.652], [4.714, 3.494, 14.235], [4.695, 10.791, 14.336], [2.001, 1.296, 13.733], [1.881, 8.412, 13.724], [5.819, 2.299, 13.74], [5.81, 9.385, 14.597], [1.932, 5.817, 13.755], [1.982, 12.908, 13.724], [5.856, 4.844, 14.54], [5.809, 11.911, 13.721], [4.393, 0.611, 15.495], [4.137, 7.14, 14.962], [3.145, 3.255, 15.376], [2.884, 10.838, 15.578], [5.995, 18.85, 16.742], [7.515, 21.233, 17.014], [5.899, 14.075, 16.93], [7.465, 16.397, 16.968], [9.081, 18.873, 16.936], [4.317, 21.203, 16.926], [5.957, 9.41, 16.741], [7.505, 11.892, 16.908], [9.121, 14.112, 16.838], [4.362, 16.536, 16.797], [9.029, 9.293, 16.962], [4.312, 11.729, 16.824], [4.393, 18.855, 19.042], [5.944, 21.228, 19.062], [4.376, 14.122, 19.076], [5.955, 16.502, 19.044], [7.513, 18.848, 19.047], [9.075, 21.213, 19.114], [4.38, 9.388, 19.033], [5.943, 11.741, 19.051], [7.503, 14.118, 19.106], [9.089, 16.48, 19.039], [7.504, 9.401, 19.046], [9.059, 11.769, 19.067], [5.94, 18.86, 21.263], [7.507, 21.229, 21.263], [5.94, 14.124, 21.263], [7.507, 16.492, 21.263], [9.075, 18.86, 21.263], [4.372, 21.229, 21.263], [5.94, 9.388, 21.263], [7.507, 11.756, 21.263], [9.075, 14.124, 21.263], [4.372, 16.492, 21.263], [9.075, 9.388, 21.263], [4.372, 11.756, 21.263], [4.372, 18.86, 23.499], [5.939, 21.229, 23.499], [4.372, 14.124, 23.499], [5.939, 16.492, 23.499], [7.507, 18.86, 23.499], [9.075, 21.229, 23.499], [4.372, 9.388, 23.499], [5.939, 11.756, 23.499], [7.507, 14.124, 23.499], [9.075, 16.492, 23.499], [7.507, 9.388, 23.499], [9.075, 11.756, 23.499]]}, "structure_relaxed_by_DFT": {"cell_angstrom": [[6.272, 0.0, 0.0], [0.0, 14.209, 0.0], [0.0, 0.0, 28.999]], "elements": ["O", "O", "O", "O", "Y", "Y", "Y", "Y", "V", "V", "O", "O", "V", "V", "O", "O", "O", "O", "O", "O", "O", "O", "O", "O", "O", "O", "O", "O", "Y", "Y", "Y", "Y", "V", "V", "V", "V", "O", "O", "O", "O", "O", "O", "O", "O", "O", "O", "O", "O", "O", "O", "O", "O", "Y", "Y", "Y", "Y", "V", "V", "V", "V", "O", "O", "O", "O", "O", "O", "O", "O", "O", "O", "O", "O", "W", "W", "W", "W", "W", "W", "W", "W", "W", "W", "W", "W", "W", "W", "W", "W", "W", "W", "W", "W", "W", "W", "W", "W", "W", "W", "W", "W", "W", "W", "W", "W", "W", "W", "W", "W", "W", "W", "W", "W", "W", "W", "W", "W", "W", "W", "W", "W"], "positions_angstrom": [[4.305, 0.005, 5.5], [4.305, 7.109, 5.5], [3.535, 3.553, 5.5], [3.535, 10.658, 5.5], [1.607, 3.552, 6.821], [1.607, 10.657, 6.821], [6.233, 0.001, 6.82], [6.233, 7.105, 6.82], [3.151, 0.001, 6.69], [3.151, 7.105, 6.69], [2.008, 5.805, 6.63], [2.008, 12.909, 6.63], [4.69, 3.554, 6.689], [4.69, 10.659, 6.689], [2.007, 1.301, 6.636], [2.007, 8.405, 6.636], [5.834, 2.254, 6.631], [5.834, 9.358, 6.631], [5.833, 4.854, 6.63], [5.833, 11.959, 6.63], [4.208, 14.206, 8.069], [4.208, 7.101, 8.069], [3.634, 3.553, 8.068], [3.634, 10.658, 8.068], [0.472, 14.209, 9.008], [0.472, 7.104, 9.008], [1.096, 3.552, 9.008], [1.096, 10.657, 9.008], [4.704, 0.0, 10.316], [4.704, 7.105, 10.316], [3.136, 3.552, 10.316], [3.136, 10.657, 10.316], [0.0, 3.552, 10.316], [0.0, 10.657, 10.316], [1.568, 0.0, 10.316], [1.568, 7.105, 10.316], [5.182, 4.863, 10.316], [5.182, 11.968, 10.316], [2.658, 5.794, 10.316], [2.658, 12.898, 10.316], [5.182, 2.241, 10.316], [5.182, 9.346, 10.316], [2.658, 1.311, 10.316], [2.658, 8.416, 10.316], [1.126, 3.589, 11.59], [1.141, 10.614, 11.574], [0.436, 0.014, 11.582], [0.494, 7.092, 11.639], [3.553, 3.701, 12.858], [3.567, 10.579, 12.886], [4.25, 14.157, 12.747], [4.28, 7.082, 12.449], [1.493, 3.566, 13.761], [1.498, 10.653, 13.738], [6.229, 14.205, 13.746], [6.168, 7.124, 13.874], [3.021, 14.209, 14.039], [3.008, 7.123, 13.611], [4.675, 3.476, 14.23], [4.703, 10.82, 14.233], [1.95, 1.304, 13.78], [1.895, 8.417, 13.69], [5.776, 2.318, 13.663], [5.803, 9.385, 14.528], [1.914, 5.826, 13.821], [1.952, 12.913, 13.746], [5.82, 4.828, 14.47], [5.833, 11.906, 13.599], [4.496, 0.63, 15.454], [4.12, 7.157, 14.926], [2.963, 3.166, 15.459], [2.822, 10.844, 15.554], [5.99, 18.864, 16.699], [7.566, 21.221, 16.943], [5.984, 14.091, 16.895], [7.655, 16.413, 16.837], [9.123, 18.909, 16.885], [4.384, 21.202, 16.873], [5.972, 9.413, 16.685], [7.58, 11.874, 16.856], [9.224, 14.09, 16.782], [4.491, 16.547, 16.716], [9.083, 9.298, 16.904], [4.391, 11.714, 16.715], [4.45, 18.841, 18.949], [6.021, 21.232, 18.98], [4.453, 14.118, 18.994], [6.025, 16.494, 18.951], [7.575, 18.833, 18.959], [9.136, 21.216, 19.031], [4.439, 9.411, 18.942], [6.004, 11.754, 18.964], [7.58, 14.123, 19.015], [9.155, 16.461, 18.943], [7.559, 9.412, 18.956], [9.128, 11.775, 18.974], [6.008, 18.862, 21.175], [7.576, 21.23, 21.175], [6.008, 14.126, 21.175], [7.576, 16.494, 21.175], [9.144, 18.862, 21.175], [4.44, 21.23, 21.175], [6.008, 9.389, 21.175], [7.576, 11.757, 21.175], [9.144, 14.126, 21.175], [4.44, 16.494, 21.175], [9.144, 9.389, 21.175], [4.44, 11.757, 21.175], [4.44, 18.862, 23.411], [6.008, 21.23, 23.411], [4.44, 14.126, 23.411], [6.008, 16.494, 23.411], [7.576, 18.862, 23.411], [9.144, 21.23, 23.411], [4.44, 9.389, 23.411], [6.008, 11.757, 23.411], [7.576, 14.126, 23.411], [9.144, 16.494, 23.411], [7.576, 9.389, 23.411], [9.144, 11.757, 23.411]]}, "notes_on_the_results": {"warnings": ["This interface has reacted: the film has pulled 1 O out of place, breaking each one's shortest bond to the ceramic. So these works are not those of an intact interface.", "The ceramic's top, from which the height is taken, is at its highest O, and 0.43 Å above the bare face's. Of the atoms in its outer 1 Å, 5 of 6 O have risen by 0.33 to 0.54 Å, 2 of 2 V have risen by 0.30 Å and 1 of 6 O has sunk by 0.20 Å."]}, "run_times": ["search of a film's placings with PET-MAD (120 atoms): 117 s on 16 vCPUs (AMD EPYC).", "r²SCAN+rVV10 relaxation of a slab, 5 runs (48 to 120 atoms): 38 to 403 s each on 16 vCPUs (AMD EPYC, Intel Xeon).", "r²SCAN+rVV10 levels of a slab (120 atoms): 58 s on 16 vCPUs (AMD EPYC)."]}